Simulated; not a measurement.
{"formula": "TmMn6Ge6", "space_group": "P6/mmm", "property": "magnetic moments under pressure", "method": {"name": "r²SCAN, from cells of slightly less and more volume with the shape and atoms relaxed, at 0 K", "program": "our DFT code", "known_error": "In our tests of r²SCAN on three strongly magnetic metals, the net moment's fall with pressure was within 12% of the measured one in two of them, but three times too small in YFe₂, and in 29 crystals whose d ln m/d ln V was 1 or more, another meta-GGA found no magnetic order in half, and typically differed by a factor of two in the rest; none of those tests used our PAW files with 4f in the core."}, "notes": ["r²SCAN can give V, Cr or Mn moments that are too large, or that the real metal lacks, and may then make it far too soft. In one test, on ten metals in which a third or more of the atoms were of those elements and had at least 1 μB, three bulk moduli were 24 to 43% below the measured ones, and the rest within 18%.", "The remaining notes are on the crystal's structure and ground state.", "Tm is calculated as trivalent, with its 4f electrons held in the core, so their moment and levels are left out. Its PAW file is pslibrary's, regenerated with an added f projector that was set by agreement with VASP.", "r²SCAN can give a metal moments that are too large, or that the real one lacks, and can choose the wrong order."], "structure": {"cell": {"a": 5.162, "c": 8.12}, "sites": [["Tm", "1a", 0, 0, 0], ["Mn", "6i", 0.5, 0, 0.2509], ["Ge", "2c", "1/3", "2/3", 0], ["Ge", "2d", "1/3", "2/3", 0.5], ["Ge", "2e", 0, 0, 0.3433]], "relaxed_in": "r²SCAN", "starting_structure": "a measured one from the Crystallography Open Database"}, "values": {"log_moment_slope_with_log_volume": 1.0, "hydrostatic_bulk_modulus_GPa": 135}, "ground_state": {"method": "r²SCAN", "program": "our DFT code", "energy_above_hull_meV_per_atom": 11, "magnetic_order_without_4f_moments": "antiferromagnetic"}, "notes_on_the_results": {"notes": ["With 2% less and more volume (steps of 0.02 in ln V), and the shape and atoms relaxed, in the same magnetic order, the pressure changes by +2.85 and −2.56 GPa, which is a bulk modulus of 135 GPa. Each 1% of volume changes a by 0.35% and c by 0.29%.", "The integral of the spin density's size, which is 1.29 μB per atom, changes by −1.96% when squeezed and by +2.06% when stretched, so d ln m/d ln V is 1.00."]}, "run_times": {"this_property": ["Our DFT code, r²SCAN relaxation in a fixed cell, 5 runs (26 atoms, 300 k-points, spin-polarised): from 46 s (1 step) to 56 s (3 steps) on 16 vCPUs (AMD EPYC), summing to 4.2 min."]}}